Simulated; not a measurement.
{"series": "recombinative desorption, as the site's atoms change (reaction: Cl* + H* → HCl(g); crystal: Si; face: (001)-2×1 with rebonded SB steps; cover of the other sites: none; site: the two atoms of the upper terrace's last dimer)", "what_changes": "the site's atoms", "about": "These values are gathered from the members' own records, and the series may have further members that aren't given here. A pair of members is compared in the methods that have both. The methods disagree on it if two put it in opposite orders, each by more than any stated margin, and it's otherwise too close to tell if one is within that margin. Signs are counted likewise. A percentage is null where the mean size is within the margin. Agreement between methods doesn't show that they're right.", "quantities": [{"quantity": "the largest rise on the whole way from the reactants to the products, any desorption included, in eV", "methods_and_checks": ["Plane-wave PAW DFT on slabs in the DFT code, with no zero-point terms. A learned potential proposed the structures, r²SCAN+rVV10 converged them, and any other method is a single point on those. This sort of step missed our check against measurements. Against 6 measured barriers to the desorption of H₂ from Si, Ge and diamond, and of HCl and HBr from Ge, with zero-point terms added and the lowest of our mechanisms for each, r²SCAN+rVV10 was off by 0.33 eV on average (15% of their mean size), and too high in 4. On the same structures the error was 0.34 eV (15%) in HSE06-D3(BJ), 0.43 eV (19%) in rev-vdW-DF2, 0.49 eV (21%) in RPBE. Of 8 differences over 0.3 eV between those cases, r²SCAN+rVV10 had the right sign in 8, and was off by 0.63 eV (39%) on average. Most of the references rest on desorption peaks with an assumed prefactor, and are uncertain by about 15%. The largest misses, on diamond, are each for one mechanism. RPBE has no dispersion term, so can put a state that dispersion binds, as it does a large adsorbed molecule, far too high. The methods' agreement is therefore also counted without it."], "members": [{"member": "at the two atoms of the upper terrace's last dimer (Ge–Cl and Ge–H)", "note": "Its own record lists a doubt.", "r²SCAN+rVV10": 1.94, "HSE06-D3(BJ)": 1.89, "rev-vdW-DF2": 1.6, "RPBE": 1.5}, {"member": "at the two atoms of the upper terrace's last dimer (Si–Cl and Ge–H)", "note": "No saddle was found. Its own record lists a doubt. In one of its states a bare dimer is flat, and the methods disagree on what that costs.", "r²SCAN+rVV10": 2.39, "HSE06-D3(BJ)": 2.38, "rev-vdW-DF2": 2.07, "RPBE": 1.79}, {"member": "at the two atoms of the upper terrace's last dimer (Si–Cl and Si–H)", "note": "No saddle was found. Its own record lists a doubt.", "r²SCAN+rVV10": 2.8, "HSE06-D3(BJ)": 2.78, "rev-vdW-DF2": 2.56, "RPBE": 2.34}], "agreement": {"margin": 0.03, "all methods but RPBE": {"on_each_member's_sign": {"agree": 3, "disagree": 0}, "on_each_pair's_order": {"agree": 3, "disagree": 0}}, "all methods": {"on_each_member's_sign": {"agree": 3, "disagree": 0}, "on_each_pair's_order": {"agree": 3, "disagree": 0}}, "HSE06-D3(BJ) against r²SCAN+rVV10": {"on_each_member's_sign": {"agree": 3, "disagree": 0}, "on_each_pair's_order": {"agree": 3, "disagree": 0}, "mean_difference": -0.0267, "mean_absolute_difference_as_percent_of_the_mean_size": 1.1, "mean_absolute_difference_in_changes_between_members_as_percent_of_their_mean_size": 4.7}, "rev-vdW-DF2 against r²SCAN+rVV10": {"on_each_member's_sign": {"agree": 3, "disagree": 0}, "on_each_pair's_order": {"agree": 3, "disagree": 0}, "mean_difference": -0.3, "mean_absolute_difference_as_percent_of_the_mean_size": 12.6, "mean_absolute_difference_in_changes_between_members_as_percent_of_their_mean_size": 11.6}, "RPBE against r²SCAN+rVV10": {"on_each_member's_sign": {"agree": 3, "disagree": 0}, "on_each_pair's_order": {"agree": 3, "disagree": 0}, "mean_difference": -0.5, "mean_absolute_difference_as_percent_of_the_mean_size": 21.0, "mean_absolute_difference_in_changes_between_members_as_percent_of_their_mean_size": 18.6}}}, {"quantity": "the reaction energy, in eV", "methods_and_checks": ["Plane-wave PAW DFT on slabs in the DFT code, with no zero-point terms. A learned potential proposed the structures, r²SCAN+rVV10 converged them, and any other method is a single point on those. This sort of step missed our check against measurements. Against 6 measured barriers to the desorption of H₂ from Si, Ge and diamond, and of HCl and HBr from Ge, with zero-point terms added and the lowest of our mechanisms for each, r²SCAN+rVV10 was off by 0.33 eV on average (15% of their mean size), and too high in 4. On the same structures the error was 0.34 eV (15%) in HSE06-D3(BJ), 0.43 eV (19%) in rev-vdW-DF2, 0.49 eV (21%) in RPBE. Of 8 differences over 0.3 eV between those cases, r²SCAN+rVV10 had the right sign in 8, and was off by 0.63 eV (39%) on average. Most of the references rest on desorption peaks with an assumed prefactor, and are uncertain by about 15%. The largest misses, on diamond, are each for one mechanism. RPBE has no dispersion term, so can put a state that dispersion binds, as it does a large adsorbed molecule, far too high. The methods' agreement is therefore also counted without it."], "members": [{"member": "at the two atoms of the upper terrace's last dimer (Ge–Cl and Ge–H)", "note": "Its own record lists a doubt.", "r²SCAN+rVV10": 1.94, "HSE06-D3(BJ)": 1.89, "rev-vdW-DF2": 1.6, "RPBE": 1.32}, {"member": "at the two atoms of the upper terrace's last dimer (Si–Cl and Ge–H)", "note": "Its own record lists a doubt. In one of its states a bare dimer is flat, and the methods disagree on what that costs.", "r²SCAN+rVV10": 2.39, "HSE06-D3(BJ)": 2.38, "rev-vdW-DF2": 2.07, "RPBE": 1.79}, {"member": "at the two atoms of the upper terrace's last dimer (Si–Cl and Si–H)", "note": "Its own record lists a doubt.", "r²SCAN+rVV10": 2.8, "HSE06-D3(BJ)": 2.78, "rev-vdW-DF2": 2.56, "RPBE": 2.28}], "agreement": {"margin": 0.03, "all methods but RPBE": {"on_each_member's_sign": {"agree": 3, "disagree": 0}, "on_each_pair's_order": {"agree": 3, "disagree": 0}}, "all methods": {"on_each_member's_sign": {"agree": 3, "disagree": 0}, "on_each_pair's_order": {"agree": 3, "disagree": 0}}, "HSE06-D3(BJ) against r²SCAN+rVV10": {"on_each_member's_sign": {"agree": 3, "disagree": 0}, "on_each_pair's_order": {"agree": 3, "disagree": 0}, "mean_difference": -0.0267, "mean_absolute_difference_as_percent_of_the_mean_size": 1.1, "mean_absolute_difference_in_changes_between_members_as_percent_of_their_mean_size": 4.7}, "rev-vdW-DF2 against r²SCAN+rVV10": {"on_each_member's_sign": {"agree": 3, "disagree": 0}, "on_each_pair's_order": {"agree": 3, "disagree": 0}, "mean_difference": -0.3, "mean_absolute_difference_as_percent_of_the_mean_size": 12.6, "mean_absolute_difference_in_changes_between_members_as_percent_of_their_mean_size": 11.6}, "RPBE against r²SCAN+rVV10": {"on_each_member's_sign": {"agree": 3, "disagree": 0}, "on_each_pair's_order": {"agree": 3, "disagree": 0}, "mean_difference": -0.58, "mean_absolute_difference_as_percent_of_the_mean_size": 24.4, "mean_absolute_difference_in_changes_between_members_as_percent_of_their_mean_size": 11.6}}}]}